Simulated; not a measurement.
{"material": "amorphous Fe₇₈B₁₃Mo₉", "nominal_atomic_percent": {"B": 13.0, "Fe": 78.0, "Mo": 9.0}, "how_its_cells_were_made": "The learned potential PET-OMat-S 1.0 cooled 4 melts of about 100 atoms (starting temperature 2900 to 3300 K) at 78 to 92 K/ps, with its pressure corrected to DFT's, to 45% of their starting temperature, and then to 300 K in a few ps. VASP, in r²SCAN at one k-point, with collinear spin from a ferromagnetic start, then relaxed each glass's atoms and volume at 0 K. So fast a quench leaves more disorder than a real glass has, and the composition may really crystallise or unmix.", "cell": "Number 3 of 4. One cell's values scatter about the glass's.", "atoms_in_the_cell": {"B": 12, "Fe": 76, "Mo": 9}, "structure": {"method": "A learned potential's quench, relaxed in r²SCAN by VASP.", "cubic_cell_side_angstrom": 10.378, "positions_angstrom": {"B": [[1.95, 0.23, 7.11], [2.68, 1.9, 10.17], [7.48, 1.04, 1.07], [5.59, 6.59, 2.12], [0.99, 6.13, 4.87], [1.78, 3.53, 3.13], [6.59, 0.96, 5.45], [8.46, 4.12, 7.1], [3.08, 9.72, 8.25], [3.15, 4.61, 3.23], [3.46, 3.43, 6.89], [2.92, 0.71, 4.2]], "Fe": [[1.56, 9.79, 5.16], [7.1, 1.9, 9.4], [0.21, 7.14, 9.66], [3.67, 5.5, 7.2], [3.89, 6.56, 3.44], [9.33, 2.45, 8.4], [3.28, 1.55, 8.13], [10.15, 3.05, 6.21], [8.18, 9.51, 1.79], [5.4, 6.9, 5.77], [3.95, 8.27, 1.64], [10.27, 3.95, 3.94], [9.75, 9.88, 4.04], [2.16, 1.91, 5.96], [6.15, 4.39, 6.48], [2.79, 7.39, 5.74], [0.86, 3.06, 9.8], [5.05, 0.75, 3.95], [1.53, 5.24, 0.07], [1.41, 5.57, 2.66], [7.33, 0.1, 3.7], [6.87, 8.29, 8.02], [3.29, 3.97, 9.18], [8.68, 8.49, 10.11], [2.91, 3.44, 1.31], [1.0, 1.73, 3.85], [9.62, 5.66, 1.13], [5.87, 9.3, 5.54], [1.98, 4.37, 5.21], [1.32, 6.38, 7.43], [4.78, 9.06, 9.56], [7.63, 6.16, 6.96], [3.69, 10.15, 6.19], [6.8, 5.26, 0.95], [2.79, 10.1, 10.36], [3.62, 2.67, 3.75], [4.79, 2.06, 5.99], [1.59, 7.7, 3.69], [5.99, 8.31, 3.26], [8.45, 3.31, 0.41], [5.09, 4.4, 2.53], [10.05, 8.05, 2.11], [4.41, 8.22, 7.36], [7.51, 2.21, 6.84], [5.39, 3.68, 0.05], [9.33, 0.95, 0.07], [3.4, 1.11, 1.99], [0.27, 3.45, 1.65], [7.26, 4.21, 8.77], [0.99, 0.89, 8.83], [3.76, 9.11, 3.94], [5.23, 3.0, 8.14], [6.29, 7.8, 0.47], [6.93, 10.06, 9.94], [4.37, 4.66, 4.98], [8.13, 4.02, 2.71], [0.12, 7.91, 5.6], [7.97, 6.37, 9.56], [8.18, 4.25, 5.1], [1.5, 3.82, 7.58], [10.31, 0.64, 6.42], [1.03, 8.91, 7.86], [9.13, 1.56, 2.39], [9.89, 5.52, 6.15], [1.12, 1.31, 1.07], [8.14, 10.03, 6.09], [8.82, 10.34, 8.34], [7.83, 7.07, 2.11], [4.73, 1.4, 10.11], [6.14, 2.36, 1.92], [8.69, 1.83, 4.71], [1.78, 7.46, 1.13], [9.28, 7.79, 7.65], [6.37, 2.85, 4.31], [9.54, 6.23, 3.72], [0.49, 9.38, 0.08]], "Mo": [[9.8, 5.0, 8.65], [5.52, 10.21, 1.61], [2.86, 7.48, 9.18], [6.6, 5.73, 4.01], [5.87, 0.38, 7.7], [4.04, 5.93, 0.61], [1.56, 9.83, 2.5], [7.96, 7.85, 4.93], [5.44, 6.08, 8.78]]}}, "density": {"method": "The volume that VASP's r²SCAN gave after the learned potential's quench.", "known_error": "Against 31 measured amorphous metals it was 3% high on average, and its root-mean-square error in a change was 9%.", "g_per_cm3": 7.78}}